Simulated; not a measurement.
{"formula": "U2Pt2In", "space_group": "P4/mbm", "property": "surface energy and work function", "of": {"face": "(1 1 0)", "terminations": ["U, with 2 In at 0.86 Å beneath it as cut", "Pt, with U2Pt2 at 1.44 Å beneath it as cut"]}, "method": {"name": "r²SCAN on a slab", "program": "dft", "known_error": "In our r²SCAN tests on four faces of Fe and Ni, work functions were 0.25 to 1.0 eV too low, and Fe's mean surface energy matched measurement; other magnets' are untested."}, "notes": ["The slab was started in the crystal's magnetic order, and no other was tried at the face.", "Its f electrons can settle in other orbitals than the crystal's, which isn't checked directly. In our tests that moved a metal's surface energy by about 0.1 J/m², and made an oxide's far too high.", "The surface stress is rough: in our test on one face of a metal, it went from 0.8 to 1.9 N/m with the mesh and the thickness.", "The moments are sizes, for each element's outermost atoms, however deep those lie. Each is within a sphere whose radius is about 0.4 of its atom's shortest bond, so a change in that bond at the face changes the value by that alone.", "The cut breaks 14.6 U–Pt (2.86 to 3.03 Å), 9.7 Pt–In (3.04 to 3.05 Å), 9.7 U–In (3.42 to 3.45 Å) and 2.4 U–U (3.79 Å) bonds per nm², for the two new faces together.", "The slab's two sides differ, so its energy and stress are their means, and any pair of numbers is in the order of the terminations.", "The slab is bare and stoichiometric. A learned potential (PET-OMat) chose its cut and starting positions, from which r²SCAN relaxed it, with its middle held. A reconstruction may have been missed, and no other thickness was tried.", "The values leave out spin–orbit coupling.", "The remaining notes are on the crystal's structure and ground state.", "A partly filled 5f shell has several states in r²SCAN, and a calculation can end in one that is up to 0.1 eV per atom above the lowest, with another gap and another ranking of the magnetic orders. In our tests, r²SCAN's volumes for metals with moments on uranium ran from 4% too small to 7% too large.", "DFT can miss strong correlation in the 5f bands of uranium, so the real states at the Fermi level may be quite different.", "r²SCAN can give a metal moments that are too large, or that the real one lacks, and can choose the wrong order."], "caution": "Some of these results are doubtful; see the notes after them.", "structure": {"cell": {"a": 7.784, "c": 3.733}, "sites": [["U", "4g", 0.1721, 0.6721, 0], ["Pt", "4h", 0.3689, 0.8689, 0.5], ["In", "2b", 0, 0, 0.5]], "relaxed_in": "r²SCAN", "starting_structure": "a calculated one from the Materials Project", "slab": {"atoms": 40, "thickness_A": 11.0, "surface_cell": {"a": 7.47, "b": 11.01, "gamma": 90.0}}}, "values": {"mean_surface_energy_J_per_m2": 1.41, "work_function_eV": [3.15, 4.13], "mean_tensile_surface_stress_averaged_over_directions_N_per_m": 0.9, "outer_atoms_move_out_from_slab_middle_A": [{"U": -0.09}, {"Pt": -0.17}], "moment_within_spheres_of_topmost_atoms_μB": [{"U": 2.54}, {"U": 2.4}], "their_moment_within_spheres_in_the_crystal_μB": [{"U": 2.17}, {"U": 2.17}]}, "ground_state": {"method": "r²SCAN", "program": "dft", "energy_above_hull_meV_per_atom": 0, "magnetic_order": "antiferromagnetic"}, "notes_on_the_results": {"notes": ["Those differ slightly, which adds to the error of any difference between the runs, and can by itself fail a check.", "Another cut of this face gives 1.5 J/m².", "Another cut of this face, which the learned potential puts about as low or lower, wasn't calculated to the end or failed a check.", "The remaining notes are on the crystal's structure and ground state.", "The ground state's moments on uranium are the spins alone, without the orbital moments that spin–orbit coupling brings. The real moments on uranium, and their order, may be quite different, and in many such metals they vanish.", "In its magnetic order, a distortion shifts atoms by up to 0.01 Å, which is averaged out in the structure that is given."]}, "run_times": {"this_property": ["The learned potential PET-OMat, first guess at the structure, which DFT may not use (20 atoms): 7 s on 4 vCPUs (AMD EPYC).", "The learned potential PET-OMat, screening and relaxations of candidate slabs, 3 runs (at most 96 atoms): from 84 s (1 face) to 3.2 min (8 faces) on 16 vCPUs (AMD EPYC), summing to 6.3 min.", "r²SCAN relaxation in a fixed cell, 2 runs (40 atoms, 20 k-points, spin-polarised, cell with vacuum, 6 steps): 10 to 11 min each on 16 vCPUs (AMD EPYC).", "r²SCAN single point, 4 runs (spin-polarised): from 4.7 min (20 atoms, 546 k-points) to 12 min (40 atoms, 40 k-points, cell with vacuum) on 16 vCPUs (AMD EPYC), summing to 31 min.", "r²SCAN relaxation in a fixed cell, with its SCF unconverged, 4 runs (40 atoms, spin-polarised, cell with vacuum): from 16 min (25 k-points) to 71 min (20 k-points) on 16 vCPUs, summing to 2.9 h.", "r²SCAN relaxation in a fixed cell, with its SCF unconverged, 2 runs (80 atoms, 15 k-points, spin-polarised, cell with vacuum): 18 to 34 min each on 32 vCPUs (AMD EPYC).", "r²SCAN relaxation in a fixed cell, unfinished (40 atoms, 25 k-points, spin-polarised, cell with vacuum): 5.0 h on 32 vCPUs (AMD EPYC).", "r²SCAN relaxation in a fixed cell, out of memory, 2 runs (spin-polarised, cell with vacuum): 3 s (40 atoms, 20 k-points) and 5 s (80 atoms, 15 k-points) on 32 vCPUs (AMD EPYC).", "r²SCAN relaxation in a fixed cell (40 atoms, 20 k-points, spin-polarised, cell with vacuum, 5 steps): 3.8 h on 32 vCPUs (Intel Xeon).", "r²SCAN single point, with its SCF unconverged (40 atoms, 40 k-points, spin-polarised, cell with vacuum): 71 min on 16 vCPUs (AMD EPYC).", "r²SCAN single point (40 atoms, 40 k-points, spin-polarised, cell with vacuum): 2.9 h on 32 vCPUs (Intel Xeon).", "Together these used 483 vCPU-hours.", "These runs were for 6 cuts of its faces together."]}}